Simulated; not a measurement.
{"formula": "V12AlSn3", "space_group": "Pmmm", "property": "magnetocrystalline anisotropy and orbital moments", "method": {"name": "r²SCAN with spin–orbit coupling, in the projected form, by second variation, summed by tetrahedra, without the spins' canting", "program": "dft", "known_error": "On 20 ferromagnetic metals in our tests, given their measured structures and orders, it had the measured easy direction for 16 and the anisotropy constant within a factor of two for 10, but another order can reverse its sign. r²SCAN has no unique form for spins that can tilt. On 60 random magnets with small cells, in the DFT code but with smearing, older PAW data and coarser k-meshes, the spin–orbit part in its multicollinear form, which we trust less, differed from the projected form's by a median of 21%, and had the other sign for 6."}, "notes": ["In the calculated order, spins are opposed in all of the V1–V1 pairs at 2.39 Å and in all of the V3–V3 pairs at 2.40 Å. An element's sites are numbered as they come in the structure. The real crystal's pattern can be another.", "The anisotropy is for 0 K, and includes the dipolar energy. We haven't tested the orbital moments against measurements.", "The remaining notes are on the crystal's structure and ground state.", "r²SCAN can give a metal moments that are too large, or that the real one lacks, and can choose the wrong order."], "caution": "The crystal's structure or ground state is in some doubt; see the notes after the results.", "values": {"anisotropy_constant_MJ_per_m3": 0.049, "anisotropy_energy_meV_per_magnetic_atom": 0.0063, "easy_axis": "[1 0.88 0.11]", "hard_axis": "[1 −0.93 −0.43]", "direction_is_clear_of_the_k_point_error": false, "orbital_moments_μB": {"spins along [1 0.88 0.11]": {"V1": -0.02, "V2": -0.02, "V3": -0.018, "V4": -0.018, "V5": -0.02}, "spins along [−0.51 1 −0.83]": {"V1": -0.017, "V2": -0.018, "V3": -0.022, "V4": -0.021, "V5": -0.02}}}, "structure": {"cell": {"a": 4.977, "b": 4.968, "c": 9.978}, "sites": [["V", "2i", 0.2599, 0, 0], ["V", "2j", 0.2477, 0, 0.5], ["V", "2r", 0, 0.5, 0.1202], ["V", "2r", 0, 0.5, 0.375], ["V", "4v", 0.5, 0.2531, 0.2424], ["Al", "1f", 0.5, 0.5, 0], ["Sn", "1h", 0.5, 0.5, 0.5], ["Sn", "2q", 0, 0, 0.2489]], "relaxed_in": "r²SCAN", "starting_structure": "a calculated one from the Materials Project"}, "ground_state": {"method": "r²SCAN", "program": "dft", "energy_above_hull_meV_per_atom": 33, "magnetic_order": "antiferromagnetic"}, "notes_on_the_results": {"notes": ["Spin–orbit coupling is added to the collinear state by second variation. In r²SCAN the spin moments within atomic spheres are V1 ±1.24; V2 ±1.41; V3 ±1.36; V4 ±1.46; V5 ±1.37 and ±1.34 μB.", "The easiest direction comes out as [1 0.88 0.11]. Spins along [−0.51 1 −0.83] cost 0.0063 meV per magnetic atom more, and along [1 −0.93 −0.43], the hardest, 0.0167. The barrier between the first two is K = 0.049 MJ/m³, to within about 0.040 from the k-points and how they are summed. K is too near its error, so which direction is easier isn't settled. The order has less symmetry than the crystal, and these directions are for one of its domains.", "In meV per magnetic atom, the energy along [−0.51 1 −0.83] less that along [1 0.88 0.11] is made of +0.0044 from spin–orbit coupling in second variation with smearing, −0.0009 from removing the smearing and +0.0028 from the dipolar fields between the atoms (without a sample's shape). Half the change in each element's spin–orbit energy is V −0.0040, Al −0.0002, Sn +0.0085. That splits what two elements cause together equally between them, and would add up to the first part if second order were exact.", "Orbital moments are means over a site's atoms, projected on orthogonalised (Löwdin) atomic orbitals, in second variation, and positive where parallel to the atom's spin.", "The dipolar part is summed over the spin density of the run without spin–orbit coupling. It leaves out each atom's field on itself, taking an atom to be all the points that lie nearest to it.", "In its projected form, r²SCAN sees the spin density only along the direction that is being tested, so a tilt of the spins away from that direction has no exchange field. Symmetry lets the spins cant when they lie along some of these directions. The projected form leaves out the energy of that canting, which can exceed the whole anisotropy, and reverse its sign.", "The finest k-mesh has 1,280 points. The directions' energies are summed on it by tetrahedra, which have no smearing but converge more slowly with the k-mesh. The density, the spin and orbital moments and the elements' shares have a Gaussian smearing of 0.1 eV. The PAW data and the cutoff, of 429 eV, are the defaults of the DFT code.", "The remaining notes are on the crystal's structure and ground state.", "In its magnetic order, a distortion strains the crystal by up to 0.2% and shifts atoms by up to 0.07 Å, which is averaged out in the structure that is given."]}, "run_times": {"this_property": ["r²SCAN single point (16 atoms, 160 k-points, spin-polarised): 3.3 min on 16 vCPUs (Intel Xeon).", "NumPy and SciPy, dipolar sum over the spin density: 10 s on 16 vCPUs (Intel Xeon).", "r²SCAN single point with force-theorem magnetic anisotropy, continued from the converged state (16 atoms, 160 k-points, 1,280-point k-mesh for the non-self-consistent bands, spin-polarised): 24 min on 16 vCPUs (Intel Xeon).", "Together these used 7.4 vCPU-hours."]}}